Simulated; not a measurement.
{"formula": "Ba2Cu2RhF12", "space_group": "P-1", "property": "dielectric response", "method": {"name": "PBEsol+U (U = 7 eV on Cu) perturbation theory, at 0 K, in its magnetic order", "program": "dft", "known_error": "In our tests of PBEsol on magnetic insulators, nearly all with a U, the electronic permittivity was typically 17% above the measured one (17 crystals, whose mean errors ran from 5 to 40%), and the static one typically 15% off, mostly too high, and at worst by about 43% (19, many measured at room temperature), but no tested crystal had a moment on a 4d or 5d metal."}, "notes": ["The remaining notes are on the crystal's structure and ground state.", "r²SCAN can choose the wrong magnetic order, or give one to a crystal that really has none."], "caution": "Some of these results are doubtful; see the notes after them.", "values": {"static_permittivity": null, "electronic_permittivity": null, "ionic_permittivity": null, "refractive_index": null, "principal_refractive_indices": null, "birefringence": null, "reflectance_below_the_gap": null, "electronic_polarisability_Å3_per_formula_unit": null, "static_permittivity_tensor": null, "electronic_permittivity_tensor": null, "born_charges_e": null, "infrared_active_frequencies_cm-1": null, "permittivity_that_each_adds": null, "other_optical_frequencies_cm-1": null, "highest_polar_longitudinal_frequency_cm-1": null}, "structure": {"cell": {"a": 5.308, "b": 6.963, "c": 7.336, "alpha": 64.92, "beta": 70.32, "gamma": 73.11}, "sites": [["Ba", "2i", 0.2123, 0.2952, 0.274], ["Cu", "2i", 0.448, 0.7192, 0.3342], ["Rh", "1a", 0, 0, 0], ["F", "2i", 0.0358, 0.7134, 1.0029], ["F", "2i", 0.0955, 0.8914, 0.2676], ["F", "2i", 0.2419, 0.4608, 0.5518], ["F", "2i", 0.3336, 0.8421, 0.5375], ["F", "2i", 0.3767, 1.0098, 0.852], ["F", "2i", 0.4771, 0.4026, 0.8631]], "relaxed_in": "r²SCAN", "starting_structure": "a guess, made by putting other elements into another crystal's structure, and relaxing or resizing it with learned potentials"}, "ground_state": {"method": "r²SCAN", "program": "dft", "energy_above_hull_meV_per_atom": 0, "magnetic_order": "antiferromagnetic", "kind_of_order_is_decided_in_this_method": false}, "notes_on_the_results": {"notes": ["In r²SCAN the gap is under 0.3 eV, so the crystal was relaxed again in PBEsol+U, with a U of 7 eV on Cu. These results are for that crystal, and the structure that is given is the one from which it began. The new cell is 1.0% larger, and its gap on the k-mesh is 0.14 eV.", "The numbers that follow are only as calculated, and are too unsure to count as results. In PBEsol+U the least direct gap is only 0.16 eV, under our limit of 0.3 eV, below which the response to a field may not be converged.", "The k-mesh may be coarse for the vibrations. It wasn't refined further, since a small error in their forces would change the static permittivity by under 4%.", "Electronic permittivity ε∞, with the ions held: principal values of 3.21, 3.73 and 9.30, with a mean of 5.42. Well below the gap and above the vibrations, the mean gives a refractive index of 2.327, and the birefringence is 1.257. The least direct gap is only 0.16 eV in PBEsol+U, whose gaps are usually too narrow, so the electronic permittivity and the figures that grow with it may be too large. In our tests r²SCAN's ε∞ was 7% above measurement in GaAs, but 29% in Cu₂O, whose band edge has d states.", "Born charges in e, as means over directions, with their range over an element's sites: Ba +2.87, Cu +2.09, Rh +3.32, F −1.27 to −0.96.", "Static permittivity, with the ions free and the cell held: principal values of 8.06, 13.0 and 18.4, with a mean of 13.1. Of the 7.73 that the ions add to the mean permittivity, 2.41 comes from the vibration at 62 cm⁻¹ (kinetic energy 58% Ba, 22% F and 14% Rh), 1.57 from that at 84 cm⁻¹ (51% Ba, 27% F and 16% Rh) and 0.79 from that at 92 cm⁻¹ (41% F, 33% Ba and 23% Rh). The polar vibrations' mean frequency, weighted by what each adds and taken over inverse squares, is 86 cm⁻¹.", "Optical vibrations at Γ, without the longitudinal shift, run from 62 to 592 cm⁻¹, and number 48. The lowest optical vibration's kinetic energy is 58% Ba, 22% F and 14% Rh, and the highest one's 73% F and 27% Rh. With the field that a long polar wave brings, the highest frequency in any direction is 622 cm⁻¹.", "The remaining notes are on the crystal's structure and ground state.", "The magnetic order is undecided, since the lowest states are too close to rank with confidence.", "A non-collinear magnetic order, of which none was calculated, is likely to be lower.", "Without a U, the gap in r²SCAN of a compound with moments on an open d shell can be several times too narrow."]}, "run_times": {"this_property": ["PBEsol+U single point, 4 runs (34 atoms, spin-polarised): from 13 s (20 k-points) to 51 s (84 k-points) on 16 vCPUs (Intel Xeon), summing to 2.2 min.", "PBEsol+U search for the lowest filling of the orbitals (34 atoms, 6 k-points, spin-polarised, light settings): 1.8 min on 4 vCPUs (Intel Xeon).", "PBEsol+U relaxation (34 atoms, 48 k-points, spin-polarised, 8 steps): 43 s on 16 vCPUs (Intel Xeon).", "PBEsol+U single point with band energies, 2 runs (34 atoms, 84 k-points, spin-polarised): 57 s (bands at 67 k-points) and 87 s (bands at 154 k-points) on 16 vCPUs (Intel Xeon).", "PBEsol+U DFPT Γ-point phonons, permittivity and Born charges with their ground state (34 atoms, 84 k-points, further k-points of its own for the field's response, spin-polarised): 37 min on 16 vCPUs (Intel Xeon).", "Together these used 12 vCPU-hours."]}}